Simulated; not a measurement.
{"formula": "V2Co3Ga", "space_group": "Cmmm", "property": "magnetocrystalline anisotropy and orbital moments", "method": {"name": "r²SCAN with spin–orbit coupling, in the projected form, by second variation, summed by tetrahedra", "program": "dft", "known_error": "On 20 ferromagnetic metals in our tests, given their measured structures and orders, it had the measured easy direction for 16 and the anisotropy constant within a factor of two for 10, but another order can reverse its sign. r²SCAN has no unique form for spins that can tilt. On 60 random magnets with small cells, in the DFT code but with smearing, older PAW data and coarser k-meshes, the spin–orbit part in its multicollinear form, which we trust less, differed from the projected form's by a median of 21%, and had the other sign for 6. In the projected form, second variation came within 10% of self-consistent runs for 56 of the 58 of those that had both."}, "notes": ["The anisotropy is for 0 K, and includes the dipolar energy. We haven't tested the orbital moments against measurements.", "The remaining notes are on the crystal's structure and ground state.", "r²SCAN puts the magnetic metals Cr, Fe and Co too low in energy beside many of their compounds, so one that has been made can seem unstable, most of all where that element is among its competing phases.", "r²SCAN can give a metal moments that are too large, or that the real one lacks, and can choose the wrong order."], "caution": "The crystal's structure or ground state is in some doubt; see the notes after the results.", "structure": {"cell": {"a": 4.111, "b": 12.053, "c": 2.904}, "sites": [["V", "4i", 0, 0.3357, 0], ["Co", "2c", 0.5, 0, 0.5], ["Co", "4j", 0, 0.1748, 0.5], ["Ga", "2a", 0, 0, 0]], "relaxed_in": "r²SCAN", "starting_structure": "a calculated one from the Alexandria database"}, "values": {"anisotropy_constant_MJ_per_m3": 0.13, "anisotropy_energy_meV_per_magnetic_atom": 0.019, "easy_axis": "a", "direction_is_clear_of_the_k_point_error": true, "orbital_moments_μB": {"spins along a": {"V": -0.007, "Co1": 0.036, "Co2": 0.043}, "spins along c": {"V": 0.003, "Co1": 0.031, "Co2": 0.044}}}, "ground_state": {"method": "r²SCAN", "program": "dft", "energy_above_hull_meV_per_atom": 66, "magnetic_order": "antiferromagnetic", "kind_of_order_is_decided_in_this_method": false}, "notes_on_the_results": {"notes": ["In the calculated order, spins are opposed in all of the Co2–Co2 pairs at 2.74 Å and in none of the Co1–Co1 pairs at 2.90 Å. An element's sites are numbered as they come in the structure. The real crystal's pattern can be another.", "Spin–orbit coupling is added to the collinear state by second variation. In r²SCAN the spin moments within atomic spheres are V ±0.41, Co1 ±1.15, Co2 ±1.48 μB. The magnetic atoms are taken to be those of Co1 and Co2.", "The easiest direction is a. Spins along c cost 0.0194 meV per magnetic atom more, and along b, the hardest, 0.0196. The barrier between the first two is K = 0.130 MJ/m³, to within about 0.004 from the k-points and how they are summed.", "In meV per magnetic atom, the energy along c less that along a is made of +0.0230 from spin–orbit coupling in second variation with smearing, −0.0012 from removing the smearing and −0.0024 from the dipolar fields between the atoms (without a sample's shape). Half the change in each element's spin–orbit energy is V +0.0154, Co +0.0126, Ga −0.0046. That splits what two elements cause together equally between them, and would add up to the first part if second order were exact.", "Orbital moments are means over a site's atoms, projected on orthogonalised (Löwdin) atomic orbitals, in second variation, and positive where parallel to the atom's spin.", "The dipolar part is summed over the spin density of the run without spin–orbit coupling. It leaves out each atom's field on itself, taking an atom to be all the points that lie nearest to it. With touching spheres as the atoms, it would be −0.0021 meV per magnetic atom, in place of −0.0024.", "In its projected form, r²SCAN sees the spin density only along the direction that is being tested, so a tilt of the spins away from that direction has no exchange field.", "The finest k-mesh has 2,808 points. The directions' energies are summed on it by tetrahedra, which have no smearing but converge more slowly with the k-mesh. The density, the spin and orbital moments and the elements' shares have a Gaussian smearing of 0.1 eV. The PAW data and the cutoff, of 561 eV, are the defaults of the DFT code.", "The remaining notes are on the crystal's structure and ground state.", "The magnetic order is undecided, since the lowest states are too close to rank with confidence."]}, "run_times": {"this_property": ["r²SCAN single point (12 atoms, 351 k-points, spin-polarised): 15 s on 8 vCPUs (Intel Xeon).", "NumPy and SciPy, dipolar sum over the spin density: 3 s on 8 vCPUs (Intel Xeon).", "r²SCAN single point with force-theorem magnetic anisotropy, continued from the converged state (12 atoms, 351 k-points, 2,808-point k-mesh for the non-self-consistent bands, spin-polarised): 5.1 min on 8 vCPUs (Intel Xeon).", "Together these used 43 vCPU-minutes."]}}